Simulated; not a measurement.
{"formula": "CrBe12", "space_group": "I4/mmm", "property": "electric field gradients and quadrupole couplings", "method": {"name": "r²SCAN", "program": "dft", "known_error": "In our tests on 74 crystals, none a known magnet or with a U, 83 quadrupole couplings lay typically 10% from the measured ones, but small ones can be far off, and in four salts with nearly degenerate d orbitals Fe's Mössbauer splittings were mostly 1.6 to 3 times too large."}, "notes": ["The gradients are for atoms at rest. Vzz is the tensor's principal value of largest size. A coupling is the size of eQVzz/h, for the isotope's tabulated quadrupole moment Q (Stone, IAEA, INDC(NDS)-0833, 2021). A site's number counts its element's sites in the structure's order.", "The gradients are those of the magnetic state, whose order, uneven filling of the orbitals or slight distortion can give a site a gradient or an asymmetry that the structure's symmetry forbids. Where it makes a site's atoms differ, the largest is given. An NQR line leaves out the hyperfine field of that order, which would split it.", "The remaining notes are on the crystal's structure and ground state.", "r²SCAN puts the magnetic metals Cr, Fe and Co too low in energy beside many of their compounds, so one that has been made can seem unstable, most of all where that element is among its competing phases.", "r²SCAN can give a metal moments that are too large, or that the real one lacks, and can choose the wrong order."], "caution": "Some of these results are doubtful; see the notes after them.", "structure": {"cell": {"a": 7.229, "c": 4.118}, "sites": [["Cr", "2a", 0, 0, 0], ["Be", "8f", 0.25, 0.25, 0.25], ["Be", "8i", 0.349, 0, 0], ["Be", "8j", 0.2871, 0.5, 0]], "relaxed_in": "r²SCAN", "starting_structure": "a calculated one from the Materials Project"}, "values": {"sites": {"Cr": {"Vzz_1e21_V_per_m2": -1.22, "asymmetry": 0.0, "isotope": "53Cr", "quadrupole_coupling_size_MHz": 4.42, "highest_NQR_line_MHz": 2.21}, "Be1": {"Vzz_1e21_V_per_m2": -0.19, "asymmetry": 0.07, "Vzz_axis": "at 28° to its shortest bond (to Be)", "isotope": "9Be", "quadrupole_coupling_size_MHz": 0.241, "highest_NQR_line_MHz": 0.12}, "Be2": {"Vzz_1e21_V_per_m2": 0.2, "asymmetry": 0.05, "Vzz_axis": "along c", "isotope": "9Be", "quadrupole_coupling_size_MHz": 0.255, "highest_NQR_line_MHz": 0.128}, "Be3": {"Vzz_1e21_V_per_m2": 0.22, "asymmetry": 0.27, "Vzz_axis": "at right angles to c", "isotope": "9Be", "quadrupole_coupling_size_MHz": 0.276, "highest_NQR_line_MHz": 0.139}}}, "ground_state": {"method": "r²SCAN", "program": "dft", "energy_above_hull_meV_per_atom": 7, "magnetic_order": "ferromagnetic"}, "notes_on_the_results": {"notes": ["At Cr, a coarser mesh of k-points may change the gradient by up to a quarter, or by 0.04 × 10²¹ V/m² where it is small."]}, "run_times": {"this_property": ["r²SCAN single point with electric field gradients, 2 runs (13 atoms, spin-polarised): 14 s (864 k-points) and 18 s (2,048 k-points) on 16 vCPUs."]}}